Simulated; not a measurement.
{"formula": "Ti2SeS3", "space_group": "R-3m", "property": "band gap", "method": {"name": "HSE06, without phonons or spin–orbit coupling, but for the values that name the coupling", "program": "dft", "known_error": "In our tests on 27 semiconductors to which it gave under 1 eV, HSE06 missed the measured gap by 0.2 eV on average."}, "notes": ["The change that spin–orbit coupling makes to the gap is from HSE06 made self-consistent with it.", "The gap with the coupling is the one to compare with measurement.", "In our tests on 16 gaps under 4 eV, HSE06 with the coupling was 0.2 eV narrower than measured on average, and it can be 1 eV narrower in an ionic crystal."], "caution": "Some of these results are doubtful; see the notes after them.", "values": {"band_gap_eV": 0.18, "gap_type": "direct", "valence_top_at": "Γ", "conduction_bottom_at": "Γ", "least_direct_gap_eV": 0.18, "band_gap_with_spin_orbit_eV": 0.08, "least_direct_gap_with_spin_orbit_eV": 0.08}, "structure": {"cell": {"a": 6.878, "c": 18.139}, "sites": [["Ti", "3a", 0, 0, 0], ["Ti", "9e", 0.5, 0, 0], ["Se", "6c", 0, 0, 0.2459], ["S", "18h", 0.1662, 0.8338, 0.5902]], "relaxed_in": "r²SCAN+rVV10", "starting_structure": "a calculated one from the Alexandria database"}, "ground_state": {"method": "r²SCAN+rVV10", "program": "dft", "energy_above_hull_meV_per_atom": 14, "band_gap_eV": 0.0, "magnetic_order": "none"}, "notes_on_the_results": {"notes": ["In so narrow a gap the coupling may have inverted the bands, which this calculation doesn't check.", "The remaining notes are on the crystal's structure and ground state.", "The ground state's bands, in r²SCAN+rVV10, touch or overlap only slightly, and that functional can close a real gap."]}, "run_times": {"this_property": ["HSE06 single point with band energies, 7 runs (12 atoms): from 23 s (50 k-points, bands at 7 k-points) to 33 s (4×4×4 k-mesh, bands at 3 k-points) on 16 vCPUs (AMD EPYC), summing to 3.2 min.", "HSE06 single point, 2 runs (12 atoms): 15 s (50 k-points) and 20 s (4×4×4 k-mesh) on 16 vCPUs (AMD EPYC).", "r²SCAN+SOC single point with band energies (12 atoms, 5×5×5 k-mesh, with a search for the band edges over many further k-points): 20 s on 16 vCPUs (AMD EPYC).", "HSE06+SOC single point with band energies, 4 runs (12 atoms, 50 k-points): from 1.9 min (bands at 2 k-points) to 2.4 min (bands at 6 k-points) on 32 vCPUs, summing to 8.6 min.", "r²SCAN single point, 2 runs (12 atoms): 7 s (50 k-points) and 17 s (7×7×7 k-mesh) on 4 vCPUs (AMD EPYC).", "r²SCAN single point with band energies, 2 runs (12 atoms, 6×6×6 k-mesh): 12 s (bands at 111 k-points) and 16 s (bands at 361 k-points) on 16 vCPUs (AMD EPYC).", "r²SCAN single point with band energies, 2 runs (12 atoms, 6×6×6 k-mesh): 12 s (bands at 11 k-points) and 15 s (bands at 21 k-points) on 4 vCPUs (AMD EPYC).", "Together these used 5.9 vCPU-hours."]}}